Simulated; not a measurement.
{"formula": "C12H14Cl2N2O2", "space_group": "C2/c", "property": "spin–orbit splittings at the band edges", "method": {"name": "r²SCAN with spin–orbit coupling", "program": "dft", "known_error": "In our tests on 11 semiconductors with no atom heavier than tellurium, r²SCAN's split-off energies were typically 5% under the measured ones (in Carrier and Wei, arXiv:cond-mat/0403409), while its gaps are usually too narrow, and its spin splittings have had only one test against measurement (Sakano et al., arXiv:1205.3005)."}, "notes": ["The bands, and so the gap, were made self-consistent with spin–orbit coupling, with no atom moved.", "The crystal has an inversion, which with time reversal keeps every level twofold, so no band's spins are split.", "Coordinates of k are in the reciprocal axes of the conventional cell.", "The remaining notes are on the crystal's structure and ground state.", "In a crystal of molecules, the gap in r²SCAN+rVV10 was typically 35 to 45% narrower than by G₀W₀ in our tests."], "values": {"r²SCAN_gap_without_the_coupling_eV": 4.23, "r²SCAN_gap_with_the_coupling_eV": 4.23, "valence_top_at": "Γ", "conduction_bottom_at": "near k = (0.58, 0, −0.5)", "valence_spin_splitting_meV": 0, "valence_spin_splitting_coefficient_α_eV_Å": 0, "conduction_spin_splitting_meV": 0, "conduction_spin_splitting_coefficient_α_eV_Å": 0}, "structure": {"cell": {"a": 20.245, "b": 7.052, "c": 9.313, "beta": 108.7}, "sites": [["C", "4e", 0, 0.11, 0.25], ["C", "4e", 0, 0.7179, 0.25], ["C", "8f", 0.0484, 0.1844, 0.8662], ["C", "8f", 0.0483, 0.0132, 0.3682], ["C", "8f", 0.0992, 0.1193, 0.4968], ["C", "8f", 0.2103, 0.4765, 0.8774], ["C", "8f", 0.2207, 0.0391, 0.6382], ["H", "4e", 0, 0.2638, 0.25], ["H", "4e", 0, 0.5645, 0.25], ["H", "8f", 0.0866, 0.2614, 0.956], ["H", "8f", 0.0927, 0.0812, 0.6052], ["H", "8f", 0.0904, 0.2721, 0.4817], ["H", "8f", 0.1819, 0.0563, 0.4086], ["H", "8f", 0.2053, 0.3233, 0.8604], ["H", "8f", 0.2048, 0.4849, 0.4861], ["O", "8f", 0.2123, 0.0506, 0.7635], ["N", "8f", 0.1708, 0.0746, 0.5071], ["Cl", "8f", 0.1397, 0.4192, 0.2303]], "relaxed_in": "r²SCAN+rVV10", "starting_structure": "a measured one from the Crystallography Open Database"}, "ground_state": {"method": "r²SCAN+rVV10", "program": "dft", "energy_above_hull_meV_per_atom": 236, "magnetic_order": "none"}, "notes_on_the_results": {"notes": ["Without the coupling, neither edge is a threefold level that lies clear of the other bands, so no split-off energy is given.", "The remaining notes are on the crystal's structure and ground state.", "Its volume ends 8% smaller than in the measured structure from which it began. The calculation leaves out thermal and zero-point expansion."]}, "run_times": {"this_property": ["r²SCAN single point, 2 runs (64 atoms): 7 s (16 k-points) and 13 s (64 k-points) on 16 vCPUs (AMD EPYC).", "r²SCAN single point with band energies, 3 runs (64 atoms, 16 k-points): from 10 s (bands at 34 k-points) to 14 s (bands at 58 k-points) on 16 vCPUs (AMD EPYC), summing to 38 s.", "r²SCAN+SOC single point with band energies (64 atoms, 16 k-points, with a search for the band edges over many further k-points): 15 s on 16 vCPUs (AMD EPYC).", "Together these used 19 vCPU-minutes."]}}